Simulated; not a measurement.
{"formula": "ScPd12Sn3", "space_group": "P4/mmm", "property": "plasma frequency and Fermi velocity", "method": {"name": "r²SCAN", "program": "The DFT code and BoltzTraP2 26.3.1", "known_error": "In our tests on 28 metals, its plasma frequencies missed the measured ones by 13% in the median and were mostly too high, most of all in the magnets Fe and FeSn, at 1.7 and 2.6 times the measured."}, "notes": ["BoltzTraP2 interpolated the bands from 540 irreducible k-points. The sums over the Fermi surface are at 300 K, without spin–orbit coupling. The plasma frequency is Drude's, unscreened. All electrons are taken to have one mean free path λ, which isn't calculated. Correlations that make electrons heavier are left out."], "values": {"plasma_frequency_eV": 2.41, "rms_fermi_velocity_1e5_m_per_s": 4.72, "resistivity_times_mean_free_path_1e-16_ohm_m2": 42.7, "lowest_plasma_frequency_eV": 1.9, "highest_plasma_frequency_eV": 2.63, "resistivity_times_mean_free_path_along_best_axis_1e-16_ohm_m2": 36.4, "resistivity_times_mean_free_path_along_worst_axis_1e-16_ohm_m2": 65.3}, "structure": {"cell": {"a": 4.001, "c": 15.936}, "sites": [["Sc", "1a", 0, 0, 0], ["Pd", "1c", 0.5, 0.5, 0], ["Pd", "1d", 0.5, 0.5, 0.5], ["Pd", "2h", 0.5, 0.5, 0.2497], ["Pd", "4i", 0, 0.5, 0.1243], ["Pd", "4i", 0, 0.5, 0.3745], ["Sn", "1b", 0, 0, 0.5], ["Sn", "2g", 0, 0, 0.2491]], "relaxed_in": "r²SCAN", "starting_structure": "a calculated one from the Alexandria database"}, "ground_state": {"method": "r²SCAN", "program": "dft", "energy_above_hull_meV_per_atom": 0, "magnetic_order": "none"}, "notes_on_the_results": {"notes": ["The plasma frequency is 2.63 eV in the ab plane and 1.90 along c, with a root mean square of 2.41. On their own k-mesh, these sums have 0.16 states per eV and atom at the Fermi level.", "The resistivity times λ is 36.4 × 10⁻¹⁶ Ω m² in the ab plane and 65.3 along c, with a harmonic mean of 42.7."]}, "run_times": {"this_property": ["r²SCAN single point with band energies, 7 runs (16 atoms, 196 k-points): from 7 s (bands at 40 k-points) to 61 s (bands at 320 k-points) on 16 vCPUs, summing to 3.6 min.", "BoltzTraP2, band interpolation and Boltzmann transport, 4 runs (16 atoms, 10 bands): from 4 s (90 irreducible k-points) to 7 s (540 irreducible k-points) on 4 vCPUs (AMD EPYC), summing to 21 s.", "Together these used 59 vCPU-minutes."]}}